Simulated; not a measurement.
{"series": "Responses to fields and strains: Hf0.5Zr0.5O2 with 2 X on cation sites and 2 anion vacancies, in a cell of 32 formula units, as a (111) film at -2% strain", "what_changes": "the element X", "about": "These values are gathered from the members' own records, and the series may have further members that aren't given here. A pair of members is compared in the methods that have both. The methods disagree on it if two put it in opposite orders, each by more than any stated margin, and it's otherwise too close to tell if one is within that margin. Signs are counted likewise. A percentage is null where the mean size is within the margin. Agreement between methods doesn't show that they're right.", "quantities": [{"quantity": "the polar phase's static permittivity normal to the film", "methods_and_checks": ["DFT, for one domain at 0 K, from structures that the learned potential PET-MAD proposed. Each functional has its own relaxations. Against measurements, the static permittivity of stress-free cells in r²SCAN+rVV10 had errors of −31 to +145% (8 values) in HfO2 and its alloys and −11 to +27% (6 values) in ZrO2 and its alloys."], "members": [{"member": "Sr", "r²SCAN+rVV10": 26.7, "r²SCAN": 27.1, "PBEsol": 28.3, "LDA": 28.3}, {"member": "Mg", "r²SCAN+rVV10": 24.8, "r²SCAN": 25.3, "PBEsol": 26.2, "LDA": 25.1}, {"member": "Ca", "r²SCAN+rVV10": 24.2, "r²SCAN": 25.5, "PBEsol": 25.8, "LDA": 24.6}, {"member": "Ba", "r²SCAN+rVV10": 25.4, "r²SCAN": 27.0, "PBEsol": 29.2, "LDA": 24.7}], "agreement": {"margin": 0.3, "all methods": {"on_each_member's_sign": {"agree": 4, "disagree": 0}, "on_each_pair's_order": {"agree": 2, "disagree": 2, "too_close_to_tell": 2}}, "r²SCAN against r²SCAN+rVV10": {"on_each_member's_sign": {"agree": 4, "disagree": 0}, "on_each_pair's_order": {"agree": 4, "disagree": 0, "too_close_to_tell": 2}, "mean_difference": 0.95, "mean_absolute_difference_as_percent_of_the_mean_size": 3.8, "mean_absolute_difference_in_changes_between_members_as_percent_of_their_mean_size": 54.3}, "PBEsol against r²SCAN+rVV10": {"on_each_member's_sign": {"agree": 4, "disagree": 0}, "on_each_pair's_order": {"agree": 5, "disagree": 1}, "mean_difference": 2.1, "mean_absolute_difference_as_percent_of_the_mean_size": 8.3, "mean_absolute_difference_in_changes_between_members_as_percent_of_their_mean_size": 88.9}, "LDA against r²SCAN+rVV10": {"on_each_member's_sign": {"agree": 4, "disagree": 0}, "on_each_pair's_order": {"agree": 4, "disagree": 1, "too_close_to_tell": 1}, "mean_difference": 0.4, "mean_absolute_difference_as_percent_of_the_mean_size": 3.0, "mean_absolute_difference_in_changes_between_members_as_percent_of_their_mean_size": 86.4}}}, {"quantity": "the polar phase's e33, in C/m²", "methods_and_checks": ["DFT, for one domain at 0 K, from structures that the learned potential PET-MAD proposed. Each functional has its own relaxations. Signs are for an axis along the polarisation, as counted from the fluorite structure. This quantity wasn't checked against measurements in HfO2 or ZrO2."], "members": [{"member": "Sr", "r²SCAN": -1.33, "PBEsol": -1.46, "LDA": -1.77}, {"member": "Mg", "r²SCAN": -1.08, "PBEsol": -1.2, "LDA": -1.39}, {"member": "Ca", "r²SCAN": -1.54, "PBEsol": -1.67, "LDA": -2.06}, {"member": "Ba", "r²SCAN": -2.14, "PBEsol": -2.83, "LDA": -2.71}]}, {"quantity": "the polar phase's d33 with its plane clamped, in pm/V", "methods_and_checks": ["DFT, for one domain at 0 K, from structures that the learned potential PET-MAD proposed. Each functional has its own relaxations. Signs are for an axis along the polarisation, as counted from the fluorite structure. This quantity wasn't checked against measurements in HfO2 or ZrO2."], "members": [{"member": "Sr", "r²SCAN": -5.87, "PBEsol": -5.68, "LDA": -5.82}, {"member": "Mg", "r²SCAN": -3.99, "PBEsol": -3.6, "LDA": -2.94}, {"member": "Ca", "r²SCAN": -5.83, "PBEsol": -4.98, "LDA": -4.34}, {"member": "Ba", "r²SCAN": -11.79, "PBEsol": -18.96, "LDA": -7.69}]}, {"quantity": "the tetragonal phase's static permittivity normal to the film, with its fourfold axis at about 55° to the film's normal", "methods_and_checks": ["DFT, for one domain at 0 K, from structures that the learned potential PET-MAD proposed. Each functional has its own relaxations. Against measurements, the static permittivity of stress-free cells in r²SCAN+rVV10 had errors of −31 to +145% (8 values) in HfO2 and its alloys and −11 to +27% (6 values) in ZrO2 and its alloys."], "members": [{"member": "Sr", "note": "In every method the tetragonal cell has distorted with the cell's own period, and only 22 to 44% of the Hf and Zr that could have eight bonds keep them. That can halve its permittivity.", "r²SCAN+rVV10": 31.9, "r²SCAN": 28.1, "PBEsol": 31.4, "LDA": 29.6}, {"member": "Mg", "note": "In every method the tetragonal cell has distorted with the cell's own period, and only 40 to 67% of the Hf and Zr that could have eight bonds keep them. That can halve its permittivity.", "r²SCAN+rVV10": 28.3, "r²SCAN": 29.1, "PBEsol": 28.6, "LDA": 29.5}, {"member": "Ca", "note": "In every method the tetragonal cell has distorted with the cell's own period, and only 22 to 36% of the Hf and Zr that could have eight bonds keep them. That can halve its permittivity.", "r²SCAN+rVV10": 26.4, "r²SCAN": 27.3, "PBEsol": 27.4, "LDA": 29.2}, {"member": "Ba", "note": "In every method the tetragonal cell has distorted with the cell's own period, and only 18 to 27% of the Hf and Zr that could have eight bonds keep them. That can halve its permittivity.", "r²SCAN+rVV10": 26.1, "r²SCAN": 26.4, "PBEsol": 27.2, "LDA": 27.0}], "agreement": {"margin": 0.3, "all methods": {"on_each_member's_sign": {"agree": 4, "disagree": 0}, "on_each_pair's_order": {"agree": 3, "disagree": 1, "too_close_to_tell": 2}}, "r²SCAN against r²SCAN+rVV10": {"on_each_member's_sign": {"agree": 4, "disagree": 0}, "on_each_pair's_order": {"agree": 4, "disagree": 1, "too_close_to_tell": 1}, "mean_difference": -0.45, "mean_absolute_difference_as_percent_of_the_mean_size": 5.1, "mean_absolute_difference_in_changes_between_members_as_percent_of_their_mean_size": 75.6}, "PBEsol against r²SCAN+rVV10": {"on_each_member's_sign": {"agree": 4, "disagree": 0}, "on_each_pair's_order": {"agree": 5, "disagree": 0, "too_close_to_tell": 1}, "mean_difference": 0.475, "mean_absolute_difference_as_percent_of_the_mean_size": 2.6, "mean_absolute_difference_in_changes_between_members_as_percent_of_their_mean_size": 28.5}, "LDA against r²SCAN+rVV10": {"on_each_member's_sign": {"agree": 4, "disagree": 0}, "on_each_pair's_order": {"agree": 3, "disagree": 0, "too_close_to_tell": 3}, "mean_difference": 0.65, "mean_absolute_difference_as_percent_of_the_mean_size": 6.4, "mean_absolute_difference_in_changes_between_members_as_percent_of_their_mean_size": 80.8}}}, {"quantity": "the monoclinic phase's static permittivity normal to the film, with its long axis (when stress-free) at about 55° to the film's normal, its twofold axis at about 55° to the film's normal and the normal within its acute angle", "methods_and_checks": ["DFT, for one domain at 0 K, from structures that the learned potential PET-MAD proposed. Each functional has its own relaxations. Against measurements, the static permittivity of stress-free cells in r²SCAN+rVV10 had errors of −31 to +145% (8 values) in HfO2 and its alloys and −11 to +27% (6 values) in ZrO2 and its alloys."], "members": [{"member": "Mg", "note": "In every method the monoclinic cell lies 37 to 43% of the way from the pure phase to the tetragonal phase, so its permittivity can be far from an undistorted one's.", "r²SCAN+rVV10": 21.1, "r²SCAN": 20.8, "PBEsol": 21.6}, {"member": "Ba", "r²SCAN+rVV10": 19.7, "r²SCAN": 20.4, "PBEsol": 20.9, "LDA": 19.7}], "agreement": {"margin": 0.2, "all methods": {"on_each_member's_sign": {"agree": 2, "disagree": 0}, "on_each_pair's_order": {"agree": 1, "disagree": 0}}, "r²SCAN against r²SCAN+rVV10": {"on_each_member's_sign": {"agree": 2, "disagree": 0}, "on_each_pair's_order": {"agree": 1, "disagree": 0}, "mean_difference": 0.2, "mean_absolute_difference_as_percent_of_the_mean_size": 2.5, "mean_absolute_difference_in_changes_between_members_as_percent_of_their_mean_size": 71.4}, "PBEsol against r²SCAN+rVV10": {"on_each_member's_sign": {"agree": 2, "disagree": 0}, "on_each_pair's_order": {"agree": 1, "disagree": 0}, "mean_difference": 0.85, "mean_absolute_difference_as_percent_of_the_mean_size": 4.2, "mean_absolute_difference_in_changes_between_members_as_percent_of_their_mean_size": 50.0}}}]}